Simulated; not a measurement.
{"formula": "Cu2InGaTe2Se2", "space_group": "C2", "property": "quasiparticle band gap", "method": {"name": "G₀W₀ from r²SCAN with the DFT code's correction for the incomplete basis, without phonons or spin–orbit coupling, but for the values that name the coupling", "program": "The DFT code, with the basis correction from", "known_error": "In our tests on 40 compounds of Cu, G₀W₀ from r²SCAN with the basis correction and the self-energy's diagonal alone missed 26 measured band gaps by 0.3 eV on average (by 14% in the median) and by 0.8 at worst, and was too wide in 6 and too narrow in 20. It lay from 0.19 eV below to 0.78 eV above the 14 measured optical gaps, which excitons can lower, and differed from them by 7% in the median. Spin–orbit coupling was included in those tests."}, "notes": ["For the gap with spin–orbit coupling, each band edge is moved as the coupling moves it in r²SCAN."], "values": {"band_gap_eV": 0.91, "gap_type": "direct", "valence_top_at": "Γ", "conduction_bottom_at": "Γ", "least_direct_gap_eV": 0.91, "numerical_error_eV": 0.25, "quasiparticle_weight_at_valence_top": 0.69, "quasiparticle_weight_at_conduction_bottom": 0.74, "gap_between_the_same_states_in_r²SCAN_eV": 0.38, "gap_between_the_same_states_with_bare_exchange_eV": 7.3, "band_gap_with_spin_orbit_eV": 0.8, "least_direct_gap_with_spin_orbit_eV": 0.8}, "structure": {"cell": {"a": 8.336, "b": 11.744, "c": 5.893, "beta": 134.89}, "sites": [["Cu", "2a", 0, 0, 0], ["Cu", "2b", 0, 0.2748, 0.5], ["In", "2a", 0, 0.5055, 0], ["Ga", "2b", 0, 0.769, 0.5], ["Te", "4c", 0.2236, 0.1433, 0.9858], ["Se", "4c", 0.2354, 0.8826, 0.4725]], "relaxed_in": "r²SCAN+rVV10", "starting_structure": "a calculated one from the Materials Project"}, "ground_state": {"method": "r²SCAN+rVV10", "program": "dft", "energy_above_hull_meV_per_atom": 34, "band_gap_eV": 0.35, "band_gap_with_spin_orbit_eV": 0.24, "magnetic_order": "none"}, "notes_on_the_results": {"notes": ["G₀W₀ starts from r²SCAN without rVV10, whose gap on this structure is 0.38 eV.", "On 64 k-points, with the screening and the empty bands cut off at 100 eV, G₀W₀'s gap is an unconverged 0.59 eV between the final edge states. Extrapolating the mesh, from 32 and 64 points, changes that by +0.05 eV. The DFT code's own correction for the incomplete basis, taken from two further runs on that finer mesh, one without it and one with it and with the program's own choice of bands and screening cutoff, changes it by +0.27 eV. The numerical error is about ±0.25 eV, mostly from the basis. The basis's share of that error isn't measured for this crystal, but is taken as 40% of the correction, and at least 0.25 eV.", "The compact d levels of Cu converge very slowly with the basis in GW, so where they form a band edge, the gap rests on the DFT code's correction for that basis, and may be off by a few tenths of an eV.", "With the coupling, r²SCAN's least direct gap is 0.26 eV. Its bands are taken not to be inverted, since the states on the gap's two sides don't exchange their weights on the elements.", "As is usual, this G₀W₀ takes only the self-energy's diagonal, and linearises the quasiparticle equation. The weights Z are from the runs without the basis correction.", "The DFT code gives the quasiparticle levels and their correction for the basis, and our own scripts extrapolate them in k-points and interpolate them onto a denser mesh of k-points."]}, "run_times": {"this_property": ["G₀W₀@r²SCAN quasiparticle energies with their ground state, 2 runs (8 atoms, 528 bands, 100 eV screening cutoff): 25 s (32 k-points) and 51 s (4×4×4 k-mesh) on 16 vCPUs (AMD EPYC).", "r²SCAN+rVV10 single point with band energies (8 atoms, 128 k-points, bands at 22 k-points): 20 s on 4 vCPUs (AMD EPYC).", "G₀W₀@r²SCAN quasiparticle energies without the basis correction, with their ground state (8 atoms, 4×4×4 k-mesh, 528 bands, 100 eV screening cutoff): 2.9 min on 4 vCPUs (Intel Xeon).", "G₀W₀@r²SCAN quasiparticle energies with the basis correction, with their ground state (8 atoms, 4×4×4 k-mesh, 339 bands, 100 eV screening cutoff): 2.9 min on 4 vCPUs (Intel Xeon).", "r²SCAN single point, 2 runs (8 atoms): 21 s (48 k-points) and 23 s (200 k-points) on 4 vCPUs.", "r²SCAN single point with band energies (8 atoms, 128 k-points, bands at 180 k-points): 18 s on 16 vCPUs (AMD EPYC).", "r²SCAN single point with band energies (8 atoms, 128 k-points, bands at 5 k-points): 15 s on 4 vCPUs (AMD EPYC).", "r²SCAN+SOC single point with band energies, 2 runs (8 atoms, 75 k-points): 18 s (bands at 8 k-points) and 25 s (with a search for the band edges over many further k-points) on 16 vCPUs (AMD EPYC).", "r²SCAN single point with band energies (8 atoms, 75 k-points, bands at 8 k-points): 18 s on 4 vCPUs (AMD EPYC).", "Together these used 66 vCPU-minutes."]}}